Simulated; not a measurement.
{"formula": "SrNiRuO6", "space_group": "C2", "property": "Bader charges", "method": {"name": "r²SCAN+U (U = 2.4 eV on Ni), with Bader's analysis of the density", "program": "our DFT code", "known_error": "In our tests on over 100 crystals, our DFT code's and VASP's mean charges of an element differed by 0.01 e in the median, and by about 0.3 e at most, in perchlorates, where our DFT code's match a calculation with all the electrons."}, "notes": ["Sites are numbered by element in the order of the structure's list, and are given only where an element's atoms differ by 0.05 e or more.", "A Bader charge is not an oxidation state: in a salt it's usually smaller, and in an alloy it also counts how the atoms share the space.", "Our own script averages the atoms' charges, and gives any maximum of the density on a bond between two like atoms of a non-metal or metalloid to those atoms.", "The remaining notes are on the crystal's structure and ground state.", "r²SCAN+U can choose the wrong magnetic order, or give one to a crystal that really has none."], "caution": "The crystal's structure or ground state is in some doubt; see the notes after the results.", "structure": {"cell": {"a": 4.941, "b": 8.76, "c": 5.373, "beta": 91.28}, "sites": [["Sr", "2a", 0, 0, 0], ["Ni", "2b", 0, 0.3349, 0.5], ["Ru", "2b", 0, 0.6626, 0.5], ["O", "4c", 0.1197, 0.4965, 0.3062], ["O", "4c", 0.1898, 0.8134, 0.3028], ["O", "4c", 0.1877, 0.1983, 0.3045]], "relaxed_in": "r²SCAN+U (U = 2.4 eV on Ni)", "starting_structure": "a calculated one from the Alexandria database"}, "values": {"mean_charges_e": {"Sr": 1.71, "Ni": 1.57, "Ru": 2.26, "O": -0.92}, "charges_of_unlike_sites_e": {"O1": -0.92, "O2": -0.95, "O3": -0.9}, "mean_basin_volumes_Å3": {"Sr": 17.5, "Ni": 6.6, "Ru": 9.4, "O": 13.8}}, "ground_state": {"method": "r²SCAN+U", "program": "our DFT code", "energy_above_hull_meV_per_atom": 74, "magnetic_order": "ferromagnetic", "kind_of_order_is_decided_in_this_method": false}, "notes_on_the_results": {"notes": ["The remaining notes are on the crystal's structure and ground state.", "The magnetic order is undecided, since the lowest states are too close to rank with confidence.", "The crystal has moments on Ru, which has no U, and in our tests on such compounds so narrow a gap in r²SCAN+U was typically a seventh of HSE06's.", "The ground state leaves out spin–orbit coupling, which is strong on Ru, and can change or remove the moments, and with them the order and any gap."]}, "run_times": {"this_property": ["Our DFT code, r²SCAN+U single point with Bader charges (9 atoms, 384 k-points, spin-polarised): 44 s on 16 vCPUs (AMD EPYC)."]}}